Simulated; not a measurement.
{"material": "amorphous Ti₀.₇Al₀.₃O₁.₈₅ on Si₃Ge", "family": "amorphous insulators on silicon, germanium and other cubic channels", "design": {"channel": "Si3Ge", "host": "Ti", "guest": "Al", "share": 0.3, "nitrogen": 0}, "what": "one periodic stack of amorphous Ti₀.₇Al₀.₃O₁.₈₅ and Si₃Ge(001), with two interfaces", "formula": "Al12Ti28Ge24O90Si64", "method": "A stack is periodic, with two abrupt interfaces on Si₃Ge(001), and has no native oxide, interlayer, hydrogen or fixed charge. The insulator has just enough extra anions to take the electrons of the faces' cut bonds. The channel is an unstrained, ordered cell of eight atoms, and not a random alloy. The insulator was melted and quenched between the faces by the learned potential PET-MAD, with every mass set to 25 u, under restraints that keep the channel whole, its back bonds free of anions, the anions apart and the film unpolarised. Then r²SCAN relaxed it for up to about eight steps at one k-point, with the channel's inner planes held, and lined up the two sides by the potentials at their atoms. The insulator's edges are medians over 6 cells of the glass alone, which PET-MAD quenched and r²SCAN relaxed. They are from PBE0 with 1/ε∞ of exact exchange, in one snapshot of PET-MAD's zero-point and 300 K vibrations. The channel's edges are HSE06's at r²SCAN's lattice, with the valence edge raised as spin–orbit coupling raises r²SCAN's. The code is our DFT code, but for the channel's lattice and spin–orbit shift and the glass's ε∞, which are VASP's.", "check_against_measurements": {"summary": "This method failed its check, against internal photoemission from one group on 12 channels and photoemission from seven groups on silicon. Between channels, a change in the insulator's conduction edge over the channel's valence edge was 0.68 eV off (root mean square), where 0.5 was allowed and predicting no change gives 0.70. A change of insulator was 0.69 eV off for electrons, against 0.64, and 0.87 for holes, against 0.92. Without silica, both were about twice as far off as predicting no change. Against internal photoemission, the conduction edges of insulators other than silica lay 0.5 eV too low on silicon, on average, and 0.5 eV too high on germanium. Barriers for holes were 0.7 eV too high on average, and Al₂O₃'s and HfO₂'s on silicon 0.9 to 2.3 eV too high. Nine of the alloy channels weren't compared, SiGe among them. The channel's gap, which the barrier for electrons subtracts, is unchecked, as are the density, the permittivity and the bonds.", "properties": {}}, "caveats": ["The potential feels no long-range field, and it sets where the ions near the interface end up, and so the interface's dipole. Melting eight pairs again in r²SCAN moved their mean barriers by up to 0.7 eV, and the standard errors leave that out.", "A stack has a gap if r²SCAN gives it over 0.3 eV at its one k-point. The others are averaged in, and the mean is unsound if they are the majority.", "By our own rule, a cell is partly crystallised if its cations' strongest Bragg peak is over half a perfect crystal's. Glassy ones have 0.15 to 0.4 of it, and some lie between.", "The hybrid's gaps of these glasses can miss those of real films by about 2 eV either way. Silica's is 9.9 eV against a measured 8.9 (Afanas'ev and Stesmans, 2000)."], "against_photoemission": "This very pair wasn't compared. In the check's TiO₂ on Si, the barrier for holes is 1.13 eV above one group's measured value. This design may miss by another amount.", "this_stack": {"electron_barrier_ev": null, "hole_barrier_ev": null, "r2scan_gap_at_one_k_point_ev": 0.047}, "mean_of_all_stacks": {"electron_barrier_ev": null, "hole_barrier_ev": null, "percent_with_a_gap": 20.0}, "partly_crystallised": false, "strongest_bragg_peak_of_the_cations": 0.222, "mean_atom_of_the_channel_faces": {"bonds_to_insulator_anions": 1.938, "bonds_to_insulator_cations": 0.0, "bonds_along_the_face": 0.0, "share_with_under_four_bonds": 0.062}, "largest_force_left_ev_angstrom": 0.084, "quench_ps": 14.1, "structure_from_learned_potential": {"lattice_angstrom": [[10.99, 0.0, 0.0], [0.0, 10.99, 0.0], [0.0, 0.0, 29.364]], "sites_fractional": [["Si", 0.0182, 0.0172, 0.4621], ["Si", 0.2266, 0.2102, 0.4716], ["Si", 0.9533, 0.4635, 0.4677], ["Si", 0.2692, 0.7569, 0.4755], ["Si", 0.4695, 0.9663, 0.4709], ["Si", 0.762, 0.2492, 0.4723], ["Si", 0.5204, 0.5053, 0.4758], ["Si", 0.7294, 0.7069, 0.4735], ["Ge", 0.1193, 0.364, 0.4272], ["Si", 0.3706, 0.1138, 0.4229], ["Ge", 0.1255, 0.8593, 0.4241], ["Si", 0.3795, 0.6185, 0.4275], ["Ge", 0.6181, 0.3617, 0.4257], ["Si", 0.8749, 0.1264, 0.4197], ["Ge", 0.6224, 0.86, 0.4272], ["Si", 0.864, 0.6127, 0.4203], ["Si", 0.9983, 0.2503, 0.3739], ["Ge", 0.246, 0.9923, 0.3743], ["Si", 0.9941, 0.7425, 0.376], ["Ge", 0.2482, 0.4974, 0.3787], ["Si", 0.4938, 0.243, 0.3763], ["Ge", 0.7456, 0.9943, 0.3766], ["Si", 0.4962, 0.7438, 0.3763], ["Ge", 0.7396, 0.49, 0.3737], ["Si", 0.1236, 0.1264, 0.3275], ["Si", 0.3764, 0.3736, 0.3275], ["Si", 0.1236, 0.6264, 0.3275], ["Si", 0.3764, 0.8736, 0.3275], ["Si", 0.6236, 0.1264, 0.3275], ["Si", 0.8764, 0.3736, 0.3275], ["Si", 0.6236, 0.6264, 0.3275], ["Si", 0.8764, 0.8736, 0.3275], ["Si", 0.9986, 0.0014, 0.2817], ["Si", 0.2514, 0.2486, 0.2817], ["Si", 0.9986, 0.5014, 0.2817], ["Si", 0.2514, 0.7486, 0.2817], ["Si", 0.4986, 0.0014, 0.2817], ["Si", 0.7514, 0.2486, 0.2817], ["Si", 0.4986, 0.5014, 0.2817], ["Si", 0.7514, 0.7486, 0.2817], ["Ge", 0.1236, 0.3736, 0.235], ["Si", 0.3764, 0.1264, 0.235], ["Ge", 0.1236, 0.8736, 0.235], ["Si", 0.3764, 0.6264, 0.235], ["Ge", 0.6236, 0.3736, 0.235], ["Si", 0.8764, 0.1264, 0.235], ["Ge", 0.6236, 0.8736, 0.235], ["Si", 0.8764, 0.6264, 0.235], ["Si", 0.9986, 0.2486, 0.1871], ["Ge", 0.2514, 0.0014, 0.1871], ["Si", 0.9986, 0.7486, 0.1871], ["Ge", 0.2514, 0.5014, 0.1871], ["Si", 0.4986, 0.2486, 0.1871], ["Ge", 0.7514, 0.0014, 0.1871], ["Si", 0.4986, 0.7486, 0.1871], ["Ge", 0.7514, 0.5014, 0.1871], ["Si", 0.1236, 0.1264, 0.1404], ["Si", 0.3764, 0.3736, 0.1404], ["Si", 0.1236, 0.6264, 0.1404], ["Si", 0.3764, 0.8736, 0.1404], ["Si", 0.6236, 0.1264, 0.1404], ["Si", 0.8764, 0.3736, 0.1404], ["Si", 0.6236, 0.6264, 0.1404], ["Si", 0.8764, 0.8736, 0.1404], ["Si", 0.9962, 0.0074, 0.0941], ["Si", 0.2456, 0.2547, 0.0935], ["Si", 0.0002, 0.5049, 0.0938], ["Si", 0.2446, 0.7545, 0.0953], ["Si", 0.4985, 0.0072, 0.0934], ["Si", 0.7521, 0.2507, 0.0912], ["Si", 0.5037, 0.5019, 0.0972], ["Si", 0.7493, 0.752, 0.0945], ["Ge", 0.1253, 0.3839, 0.0444], ["Si", 0.3758, 0.1391, 0.0475], ["Ge", 0.126, 0.8898, 0.0474], ["Si", 0.3878, 0.6382, 0.0563], ["Ge", 0.6261, 0.3872, 0.0467], ["Si", 0.8901, 0.137, 0.0429], ["Ge", 0.6267, 0.8796, 0.0475], ["Si", 0.8816, 0.6383, 0.0485], ["Si", 0.9891, 0.2867, 0.9918], ["Ge", 0.2633, 0.0046, 0.9942], ["Si", 0.9786, 0.7872, 0.0026], ["Ge", 0.2814, 0.5092, 0.0063], ["Si", 0.477, 0.2886, 0.0022], ["Ge", 0.7666, 0.9957, 0.9978], ["Si", 0.4747, 0.7777, 0.0046], ["Ge", 0.7745, 0.502, 0.9985], ["O", 0.7606, 0.1701, 0.7228], ["Ti", 0.4872, 0.6647, 0.6303], ["O", 0.9295, 0.9546, 0.4994], ["O", 0.2492, 0.3827, 0.8834], ["Ti", 0.9829, 0.144, 0.6123], ["O", 0.4112, 0.3182, 0.6819], ["O", 0.158, 0.3894, 0.6597], ["O", 0.6381, 0.024, 0.7832], ["O", 0.1206, 0.1091, 0.4846], ["O", 0.3415, 0.0673, 0.6486], ["O", 0.583, 0.8047, 0.8723], ["Ti", 0.7837, 0.2524, 0.6649], ["O", 0.7657, 0.5696, 0.9454], ["Ti", 0.1962, 0.8632, 0.762], ["Ti", 0.3792, 0.335, 0.7563], ["O", 0.0056, 0.2268, 0.7522], ["Ti", 0.0463, 0.681, 0.8288], ["Ti", 0.6189, 0.091, 0.5594], ["O", 0.759, 0.4081, 0.6896], ["O", 0.4933, 0.0939, 0.7076], ["O", 0.0669, 0.2573, 0.5826], ["Al", 0.4704, 0.7213, 0.9033], ["Ti", 0.4614, 0.9464, 0.6751], ["Ti", 0.215, 0.0574, 0.6937], ["O", 0.7956, 0.357, 0.7893], ["O", 0.8223, 0.9118, 0.871], ["O", 0.8745, 0.9621, 0.7533], ["O", 0.8579, 0.8934, 0.6504], ["O", 0.315, 0.3714, 0.5987], ["O", 0.5242, 0.0183, 0.519], ["O", 0.0469, 0.9287, 0.8929], ["O", 0.7327, 0.954, 0.5723], ["O", 0.6723, 0.7215, 0.6277], ["O", 0.9793, 0.5438, 0.5128], ["Ti", 0.4176, 0.1293, 0.8494], ["Al", 0.3139, 0.4395, 0.6628], ["O", 0.0468, 0.4819, 0.7276], ["O", 0.4726, 0.4394, 0.5214], ["O", 0.1593, 0.7214, 0.8742], ["O", 0.33, 0.5873, 0.6383], ["O", 0.2092, 0.2138, 0.7166], ["Ti", 0.2547, 0.6802, 0.5858], ["O", 0.2626, 0.6221, 0.965], ["O", 0.0699, 0.5082, 0.9271], ["O", 0.746, 0.246, 0.8828], ["O", 0.8692, 0.3707, 0.9903], ["Ti", 0.6659, 0.9145, 0.8443], ["O", 0.6258, 0.6066, 0.4891], ["O", 0.3815, 0.3916, 0.9846], ["O", 0.5531, 0.2296, 0.9618], ["Ti", 0.081, 0.3733, 0.8931], ["O", 0.9583, 0.7559, 0.5854], ["O", 0.5629, 0.2955, 0.7555], ["Ti", 0.9778, 0.9832, 0.8361], ["Al", 0.8855, 0.1191, 0.7568], ["O", 0.1796, 0.8011, 0.6142], ["Al", 0.7243, 0.9162, 0.7491], ["O", 0.3097, 0.0553, 0.8831], ["O", 0.8767, 0.1203, 0.8184], ["O", 0.0492, 0.8499, 0.8072], ["O", 0.8401, 0.5188, 0.6025], ["O", 0.0828, 0.029, 0.6574], ["O", 0.7987, 0.7502, 0.5192], ["Ti", 0.7362, 0.5606, 0.6487], ["O", 0.8597, 0.3566, 0.4861], ["O", 0.1363, 0.0203, 0.752], ["O", 0.6965, 0.8039, 0.7916], ["Ti", 0.1448, 0.1878, 0.7883], ["O", 0.0461, 0.7841, 0.6926], ["O", 0.3785, 0.8867, 0.0012], ["O", 0.654, 0.5504, 0.7551], ["Ti", 0.8655, 0.2928, 0.8383], ["Ti", 0.7031, 0.8851, 0.637], ["Al", 0.8284, 0.5573, 0.8914], ["Ti", 0.1758, 0.5094, 0.7665], ["O", 0.1164, 0.0717, 0.8333], ["O", 0.3445, 0.8254, 0.9025], ["O", 0.4156, 0.7222, 0.5788], ["O", 0.5252, 0.7186, 0.9594], ["O", 0.4793, 0.2665, 0.8774], ["O", 0.3649, 0.8687, 0.4863], ["O", 0.6257, 0.2284, 0.6541], ["Ti", 0.979, 0.6518, 0.7214], ["O", 0.1543, 0.6843, 0.7648], ["O", 0.2188, 0.7002, 0.5226], ["O", 0.5573, 0.9978, 0.6238], ["O", 0.2929, 0.2567, 0.5166], ["O", 0.7066, 0.1829, 0.5178], ["O", 0.4636, 0.7811, 0.6719], ["Ti", 0.2319, 0.8998, 0.8709], ["O", 0.4406, 0.5703, 0.8868], ["O", 0.6454, 0.9087, 0.6974], ["O", 0.1011, 0.5273, 0.8247], ["O", 0.5674, 0.0503, 0.8675], ["Al", 0.6066, 0.1433, 0.7445], ["O", 0.9219, 0.6892, 0.8777], ["Ti", 0.6314, 0.1667, 0.9106], ["O", 0.7137, 0.055, 0.9468], ["Al", 0.6896, 0.3976, 0.7467], ["O", 0.5767, 0.5215, 0.6432], ["O", 0.0337, 0.7433, 0.9537], ["O", 0.2899, 0.8808, 0.8114], ["Al", 0.9276, 0.8302, 0.9111], ["O", 0.303, 0.9133, 0.7133], ["O", 0.8441, 0.6366, 0.6904], ["Al", 0.1445, 0.6453, 0.9273], ["Ti", 0.9619, 0.5934, 0.5704], ["O", 0.415, 0.4317, 0.8043], ["O", 0.114, 0.5386, 0.5886], ["O", 0.9619, 0.2433, 0.668], ["Al", 0.0729, 0.3156, 0.7036], ["O", 0.0496, 0.2617, 0.9429], ["O", 0.8747, 0.8756, 0.9737], ["O", 0.7185, 0.5764, 0.8485], ["O", 0.4982, 0.2106, 0.5798], ["Al", 0.4018, 0.322, 0.5516], ["Ti", 0.7386, 0.6379, 0.7942], ["Ti", 0.874, 0.8842, 0.55], ["O", 0.2081, 0.3486, 0.7834], ["O", 0.8197, 0.1736, 0.6088], ["Al", 0.1537, 0.3809, 0.5999], ["O", 0.348, 0.1779, 0.7946], ["Ti", 0.4004, 0.4234, 0.8667], ["Ti", 0.0306, 0.8683, 0.636], ["O", 0.9044, 0.4214, 0.8783], ["Ti", 0.4672, 0.1941, 0.6473], ["O", 0.9858, 0.9853, 0.5847], ["O", 0.9081, 0.6562, 0.7801], ["O", 0.3107, 0.4783, 0.7258], ["O", 0.0406, 0.281, 0.8388]]}, "structure_after_r2scan": {"lattice_angstrom": [[10.99, 0.0, 0.0], [0.0, 10.99, 0.0], [0.0, 0.0, 29.364]], "sites_fractional": [["Si", 0.0177, 0.0183, 0.4607], ["Si", 0.2274, 0.2108, 0.4695], ["Si", 0.9537, 0.4652, 0.4653], ["Si", 0.2706, 0.7565, 0.4728], ["Si", 0.4689, 0.967, 0.4685], ["Si", 0.7635, 0.249, 0.4703], ["Si", 0.5209, 0.5057, 0.4735], ["Si", 0.7294, 0.7081, 0.4708], ["Ge", 0.1205, 0.3661, 0.4265], ["Si", 0.371, 0.1148, 0.4216], ["Ge", 0.1236, 0.8586, 0.4237], ["Si", 0.38, 0.6179, 0.426], ["Ge", 0.6178, 0.3606, 0.4246], ["Si", 0.8752, 0.1263, 0.4184], ["Ge", 0.6231, 0.862, 0.4261], ["Si", 0.8649, 0.6143, 0.4188], ["Si", 0.9989, 0.2511, 0.3736], ["Ge", 0.2455, 0.9918, 0.374], ["Si", 0.9942, 0.7426, 0.3749], ["Ge", 0.2486, 0.498, 0.3775], ["Si", 0.4936, 0.2427, 0.3752], ["Ge", 0.746, 0.9948, 0.3757], ["Si", 0.4967, 0.7441, 0.3758], ["Ge", 0.7401, 0.4898, 0.3732], ["Si", 0.1236, 0.1264, 0.3275], ["Si", 0.3764, 0.3736, 0.3275], ["Si", 0.1236, 0.6264, 0.3275], ["Si", 0.3764, 0.8736, 0.3275], ["Si", 0.6236, 0.1264, 0.3275], ["Si", 0.8764, 0.3736, 0.3275], ["Si", 0.6236, 0.6264, 0.3275], ["Si", 0.8764, 0.8736, 0.3275], ["Si", 0.9986, 0.0014, 0.2817], ["Si", 0.2514, 0.2486, 0.2817], ["Si", 0.9986, 0.5014, 0.2817], ["Si", 0.2514, 0.7486, 0.2817], ["Si", 0.4986, 0.0014, 0.2817], ["Si", 0.7514, 0.2486, 0.2817], ["Si", 0.4986, 0.5014, 0.2817], ["Si", 0.7514, 0.7486, 0.2817], ["Ge", 0.1236, 0.3736, 0.235], ["Si", 0.3764, 0.1264, 0.235], ["Ge", 0.1236, 0.8736, 0.235], ["Si", 0.3764, 0.6264, 0.235], ["Ge", 0.6236, 0.3736, 0.235], ["Si", 0.8764, 0.1264, 0.235], ["Ge", 0.6236, 0.8736, 0.235], ["Si", 0.8764, 0.6264, 0.235], ["Si", 0.9986, 0.2486, 0.1871], ["Ge", 0.2514, 0.0014, 0.1871], ["Si", 0.9986, 0.7486, 0.1871], ["Ge", 0.2514, 0.5014, 0.1871], ["Si", 0.4986, 0.2486, 0.1871], ["Ge", 0.7514, 0.0014, 0.1871], ["Si", 0.4986, 0.7486, 0.1871], ["Ge", 0.7514, 0.5014, 0.1871], ["Si", 0.1236, 0.1264, 0.1404], ["Si", 0.3764, 0.3736, 0.1404], ["Si", 0.1236, 0.6264, 0.1404], ["Si", 0.3764, 0.8736, 0.1404], ["Si", 0.6236, 0.1264, 0.1404], ["Si", 0.8764, 0.3736, 0.1404], ["Si", 0.6236, 0.6264, 0.1404], ["Si", 0.8764, 0.8736, 0.1404], ["Si", 0.9968, 0.0065, 0.0938], ["Si", 0.2464, 0.2536, 0.0932], ["Si", 0.0027, 0.5025, 0.0934], ["Si", 0.2482, 0.7498, 0.0954], ["Si", 0.5015, 0.0039, 0.0936], ["Si", 0.7528, 0.2497, 0.0909], ["Si", 0.505, 0.5011, 0.0966], ["Si", 0.7498, 0.7509, 0.0943], ["Ge", 0.1271, 0.3821, 0.0425], ["Si", 0.3842, 0.142, 0.0484], ["Ge", 0.1216, 0.8795, 0.0479], ["Si", 0.3881, 0.6346, 0.0543], ["Ge", 0.6276, 0.3859, 0.0454], ["Si", 0.8894, 0.1344, 0.0417], ["Ge", 0.6267, 0.8769, 0.0459], ["Si", 0.8804, 0.6333, 0.0482], ["Si", 0.9878, 0.2828, 0.9919], ["Ge", 0.2714, 0.996, 0.0042], ["Si", 0.9771, 0.7783, 0.0018], ["Ge", 0.2868, 0.503, 0.0042], ["Si", 0.4818, 0.2865, 0.0001], ["Ge", 0.7687, 0.9918, 0.9974], ["Si", 0.4772, 0.7727, 0.0034], ["Ge", 0.7769, 0.4981, 0.9974], ["O", 0.7645, 0.1682, 0.7208], ["Ti", 0.4898, 0.6587, 0.6261], ["O", 0.9264, 0.9583, 0.4977], ["O", 0.2467, 0.3767, 0.8808], ["Ti", 0.9886, 0.1409, 0.6108], ["O", 0.4149, 0.3165, 0.6802], ["O", 0.1623, 0.3878, 0.6585], ["O", 0.6415, 0.0207, 0.7807], ["O", 0.1212, 0.1098, 0.4821], ["O", 0.3453, 0.0641, 0.6475], ["O", 0.5904, 0.7923, 0.8707], ["Ti", 0.7882, 0.249, 0.6633], ["O", 0.7655, 0.5642, 0.9436], ["Ti", 0.2032, 0.861, 0.7616], ["Ti", 0.3812, 0.3325, 0.7557], ["O", 0.0097, 0.2201, 0.7499], ["Ti", 0.0447, 0.6792, 0.8282], ["Ti", 0.6192, 0.0892, 0.5578], ["O", 0.7605, 0.4049, 0.6877], ["O", 0.5015, 0.0941, 0.7047], ["O", 0.0702, 0.256, 0.5805], ["Al", 0.4796, 0.7086, 0.9031], ["Ti", 0.4645, 0.9454, 0.6731], ["Ti", 0.2173, 0.0532, 0.6931], ["O", 0.7994, 0.3494, 0.7871], ["O", 0.8248, 0.9051, 0.8698], ["O", 0.8744, 0.9559, 0.7452], ["O", 0.8599, 0.8846, 0.6434], ["O", 0.3184, 0.3708, 0.5969], ["O", 0.5247, 0.0187, 0.5165], ["O", 0.0487, 0.9237, 0.8937], ["O", 0.7324, 0.9529, 0.5693], ["O", 0.6742, 0.7165, 0.6237], ["O", 0.9804, 0.545, 0.5107], ["Ti", 0.4159, 0.1194, 0.8486], ["Al", 0.318, 0.438, 0.6618], ["O", 0.0495, 0.4815, 0.7256], ["O", 0.4745, 0.438, 0.5189], ["O", 0.1595, 0.716, 0.8737], ["O", 0.3328, 0.5849, 0.6364], ["O", 0.2131, 0.2094, 0.7134], ["Ti", 0.2572, 0.6748, 0.5825], ["O", 0.2676, 0.6105, 0.9606], ["O", 0.067, 0.5021, 0.9251], ["O", 0.745, 0.2349, 0.8788], ["O", 0.8694, 0.3673, 0.9854], ["Ti", 0.6688, 0.9062, 0.8435], ["O", 0.6269, 0.6065, 0.4855], ["O", 0.3838, 0.3845, 0.9804], ["O", 0.5563, 0.2237, 0.9595], ["Ti", 0.0784, 0.3643, 0.8937], ["O", 0.9655, 0.7525, 0.581], ["O", 0.5658, 0.2931, 0.754], ["Ti", 0.9849, 0.9804, 0.8381], ["Al", 0.8904, 0.1101, 0.7537], ["O", 0.1863, 0.8005, 0.61], ["Al", 0.7244, 0.9117, 0.7466], ["O", 0.3107, 0.0449, 0.8835], ["O", 0.883, 0.1108, 0.8152], ["O", 0.053, 0.848, 0.8072], ["O", 0.8438, 0.5153, 0.6008], ["O", 0.0871, 0.024, 0.6552], ["O", 0.7981, 0.7533, 0.5163], ["Ti", 0.7387, 0.5566, 0.6467], ["O", 0.8597, 0.3587, 0.4829], ["O", 0.1388, 0.0146, 0.7505], ["O", 0.6984, 0.8007, 0.7897], ["Ti", 0.1455, 0.1869, 0.7886], ["O", 0.0472, 0.7732, 0.6865], ["O", 0.3811, 0.8813, 0.9921], ["O", 0.6591, 0.5475, 0.7531], ["Ti", 0.866, 0.2844, 0.8364], ["Ti", 0.7034, 0.8801, 0.634], ["Al", 0.8305, 0.5495, 0.8904], ["Ti", 0.1792, 0.511, 0.7645], ["O", 0.1227, 0.067, 0.8323], ["O", 0.3544, 0.8113, 0.8985], ["O", 0.4197, 0.7072, 0.5732], ["O", 0.5308, 0.7108, 0.9589], ["O", 0.4766, 0.2561, 0.8756], ["O", 0.3643, 0.8695, 0.4833], ["O", 0.6309, 0.2261, 0.6499], ["Ti", 0.98, 0.6486, 0.7195], ["O", 0.1553, 0.6853, 0.7611], ["O", 0.2195, 0.698, 0.5197], ["O", 0.5591, 0.9964, 0.6209], ["O", 0.2947, 0.2579, 0.5141], ["O", 0.7078, 0.183, 0.5158], ["O", 0.4626, 0.7822, 0.6644], ["Ti", 0.2394, 0.8877, 0.8705], ["O", 0.4487, 0.5591, 0.8853], ["O", 0.6459, 0.9016, 0.6946], ["O", 0.102, 0.5275, 0.8215], ["O", 0.5676, 0.0411, 0.8659], ["Al", 0.6116, 0.1417, 0.7432], ["O", 0.9224, 0.6836, 0.8766], ["Ti", 0.6337, 0.1557, 0.9097], ["O", 0.7181, 0.0445, 0.9442], ["Al", 0.6931, 0.3944, 0.7452], ["O", 0.5793, 0.5166, 0.6399], ["O", 0.0352, 0.7359, 0.953], ["O", 0.2976, 0.8772, 0.8106], ["Al", 0.9278, 0.8245, 0.9113], ["O", 0.3096, 0.9106, 0.7132], ["O", 0.8438, 0.6333, 0.6888], ["Al", 0.1446, 0.6375, 0.9264], ["Ti", 0.9662, 0.5897, 0.5689], ["O", 0.4134, 0.4254, 0.8042], ["O", 0.1194, 0.5354, 0.5859], ["O", 0.9667, 0.2423, 0.666], ["Al", 0.0776, 0.312, 0.7024], ["O", 0.049, 0.2543, 0.9425], ["O", 0.8747, 0.8678, 0.9728], ["O", 0.7233, 0.5672, 0.8464], ["O", 0.4983, 0.2091, 0.5776], ["Al", 0.4036, 0.3214, 0.5498], ["Ti", 0.7411, 0.6348, 0.7932], ["Ti", 0.8754, 0.8833, 0.5485], ["O", 0.2063, 0.3473, 0.7791], ["O", 0.826, 0.1679, 0.6075], ["Al", 0.1576, 0.3782, 0.5989], ["O", 0.3446, 0.1741, 0.794], ["Ti", 0.4001, 0.4136, 0.867], ["Ti", 0.0375, 0.8641, 0.6323], ["O", 0.9055, 0.4131, 0.8761], ["Ti", 0.4713, 0.1921, 0.6455], ["O", 0.9914, 0.984, 0.5819], ["O", 0.9099, 0.6542, 0.7787], ["O", 0.3163, 0.4774, 0.7246], ["O", 0.043, 0.2754, 0.837]]}, "definitions": "The barrier for holes is the channel's valence edge less the insulator's, and that for electrons is the insulator's conduction edge less the channel's. By our own rule, the glass's valence edge passes over one filled level for every 20 anions, which in oxides usually puts it 0.2 to 0.7 eV under the highest, and with nitrogen can put it further. Its conduction edge passes over up to as many empty levels that are spread over fewer than ten atoms.", "notes_on_the_results": {"why_null": "Most of this design's stacks have no gap, so charge can cross their interfaces and pin the line-up. The mean barriers are left null, as are those of each stack with no gap."}, "run_times": ["r²SCAN and HSE06 on the channel's crystal in our DFT code (8 atoms): 120 s on 16 vCPUs (Intel Xeon).", "melt, quench and vibrations of the glass with PET-MAD, 6 runs (114 atoms): 1,011 to 3,259 s each on 4 vCPUs (AMD EPYC, Intel Xeon).", "r²SCAN relaxation of the glass in our DFT code, 6 runs (114 atoms): 155 to 1,145 s each on 16 vCPUs (AMD EPYC, Intel Xeon).", "levels of the glass in our DFT code, once with HSE06 and twice with dielectric-dependent PBE0, 6 runs (114 atoms): 428 to 789 s each on 16 vCPUs (AMD EPYC, Intel Xeon).", "melt and quench of the insulator on the channel with PET-MAD, 10 runs (218 atoms): 597 to 5,434 s each on 16 vCPUs (AMD EPYC, Intel Xeon).", "r²SCAN relaxation of the stack in our DFT code, 10 runs (218 atoms): 135 to 480 s each on 16 vCPUs (AMD EPYC, Intel Xeon)."]}